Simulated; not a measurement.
{"formula": "Rb2KCoF6", "space_group": "C2/m", "property": "band gap", "method": {"name": "HSE06, without phonons or spin–orbit coupling", "program": "dft", "known_error": "In our tests on 44 magnetic insulators of 3d metals, HSE06 missed the measured gap, mostly an edge of absorption, by 0.7 eV on average, and was usually too wide."}, "notes": ["Whether the gap is direct is judged in the zone of the magnetic cell, which is twice as large as the crystal's primitive cell and folds its bands.", "Excitations within a partly filled d shell can absorb light far below this gap.", "The remaining notes are on the crystal's structure and ground state.", "r²SCAN+U can choose the wrong magnetic order, or give one to a crystal that really has none.", "With a U, an order of the d orbitals can distort a crystal far more than it really does."], "caution": "The crystal's structure or ground state is in some doubt; see the notes after the results.", "values": {"band_gap_eV": 4.2, "gap_type": "direct", "least_direct_gap_eV": 4.2, "sizes_of_the_largest_moments_within_atomic_spheres_μB": {"Co": 3.22, "F": 0.1}}, "structure": {"cell": {"a": 10.757, "b": 6.196, "c": 6.255, "beta": 124.67}, "sites": [["Rb", "4i", 0.2477, 0, 0.7454], ["K", "2a", 0, 0, 0], ["Co", "2d", 0, 0.5, 0.5], ["F", "4i", 0.2831, 0, 0.2382], ["F", "8j", 0.0243, 0.2792, 0.3137]], "relaxed_in": "r²SCAN+U (U = 2.3 eV on Co)", "starting_structure": "a calculated one from the Materials Project"}, "ground_state": {"method": "r²SCAN+U", "program": "dft", "energy_above_hull_meV_per_atom": 0, "band_gap_eV": 2.6, "magnetic_order": "antiferromagnetic"}, "notes_on_the_results": {"notes": ["The remaining notes are on the crystal's structure and ground state.", "The crystal's relaxation began in space group Fm-3m with 10 atoms in the primitive cell, and didn't keep that symmetry.", "Against the structure on which the magnetic orders were first compared, the lowest one's relaxation strains the crystal by up to 1.1% and shifts atoms by up to 0.28 Å."]}, "run_times": {"this_property": ["HSE06 single point with band energies (20 atoms, 24 k-points, bands at 3 k-points, spin-polarised): 55 s on 16 vCPUs (AMD EPYC)."]}}